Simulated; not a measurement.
{"formula": "YAg2Sn3Se6", "space_group": "C2/m", "property": "relaxed structure and formation energy", "method": {"name": "r²SCAN+rVV10", "program": "dft"}, "notes": ["A learned potential took the relaxation's first steps, and DFT finished it. No distortion of lower symmetry was looked for, except any that an order of spins or orbitals brings, so the crystal may be unstable against one.", "The values with spin–orbit coupling rest on a further run, with no atom moved. All the others leave it out.", "The hull is built from a list of measured and predicted phases of these elements, in the same method. Most of those were relaxed by a learned potential and then loosely by DFT, which in a few left the potential's cell as it was.", "In our tests the cohesive energies of 22 transition metals missed by 0.4 eV per atom on average, and a compound carries its elements' errors in proportion.", "The states at the Fermi level are averaged over about 0.1 eV.", "A label such as Sn1 counts that element's sites, in the structure's order.", "The formation energy is relative to fcc Ag, hcp Y (ferromagnetic in r²SCAN+rVV10, unlike the real metal; the moments lower that metal by about 40 meV per Y atom), grey Sn and trigonal Se.", "Our list of phases has no other structure of this formula, so none was compared."], "values": {"formation_energy_eV_per_atom": -0.695, "energy_above_hull_meV_per_atom": 60, "cohesive_energy_eV_per_atom": 3.8, "band_gap_eV": 0.0, "states_at_fermi_level_per_eV_per_atom": 0.31, "unenhanced_sommerfeld_coefficient_mJ_per_K2_per_mol_of_atoms": 0.73, "density_g_per_cm3": 6.38, "volume_Å3_per_atom": 24.6, "magnetic_order": "none", "formation_energy_with_spin_orbit_eV_per_atom": -0.688, "band_gap_with_spin_orbit_eV": 0.0, "states_at_fermi_level_with_spin_orbit_per_eV_per_atom": 0.31, "dimensions_of_bonding": 3, "is_polar": false, "nearest_neighbours_Å": {"Ag–Se": 2.85, "Y–Se": 2.85, "Sn–Se": 2.89}, "neighbours": {"Ag": "6 Se (2 at 2.85, 2 at 2.86 and 2 at 2.93 Å) [AgSe₆ octahedron]", "Y": "6 Se (4 at 2.85 and 2 at 2.86 Å) [YSe₆ octahedron]", "Sn1": "6 Se at 2.94 Å [SnSe₆ octahedron, angles 87 to 93°]", "Sn2": "6 Se (2 at 2.89, 2 at 2.95 and 2 at 3.01 Å) [SnSe₆ octahedron]", "Se1": "1 Y at 2.86 Å, 3 Sn (2 at 2.89 and 1 at 2.94 Å) and 2 Ag at 2.93 Å", "Se2": "1 Y at 2.85 Å, 2 Ag at 2.85 and 2.86 Å and 3 Sn (1 at 2.94, 1 at 2.95 and 1 at 3.01 Å)"}, "shortest_distances_of_other_pairs_Å": {"Sn–Sn": 4.0}, "lowest_mixture_of_other_formulas": [{"formula": "SnSe", "space_group": "Pnma", "share_of_atoms": 0.333, "formation_energy_eV_per_atom": -0.478, "structure_is_from": "the Materials Project"}, {"formula": "AgSnSe2", "space_group": "R-3m", "share_of_atoms": 0.333, "formation_energy_eV_per_atom": -0.357, "structure_is_from": "the Materials Project"}, {"formula": "YAgSe2", "space_group": "P-42_1m", "share_of_atoms": 0.333, "formation_energy_eV_per_atom": -1.43, "structure_is_by_analogy": true}], "energy_above_that_mixture_meV_per_atom": 60}, "structure": {"cell": {"a": 7.054, "b": 12.281, "c": 7.205, "beta": 108.93}, "sites": [["Ag", "4g", 0, 0.3301, 0], ["Y", "2a", 0, 0, 0], ["Sn", "2d", 0, 0.5, 0.5], ["Sn", "4h", 0, 0.1628, 0.5], ["Se", "4i", 0.2481, 0, 0.7544], ["Se", "8j", 0.2465, 0.1642, 0.2379]], "relaxed_in": "r²SCAN+rVV10", "before_relaxation": {"source": "a calculated one from the Alexandria database", "space_group": "C2/m", "cell": {"a": 7.161, "b": 12.439, "c": 7.266, "beta": 109.07}, "sites": [["Ag", "4g", 0, 0.3291, 0], ["Y", "2a", 0, 0, 0], ["Sn", "2d", 0, 0.5, 0.5], ["Sn", "4h", 0, 0.1618, 0.5], ["Se", "4i", 0.248, 0, 0.7563], ["Se", "8j", 0.2452, 0.1639, 0.2381]]}}, "notes_on_the_results": {"notes": ["Through its 6 Se, Ag shares edges with 3 Ag, 3 Y and 6 Sn, and corners with 6 Sn. Through its 6 Se, Y shares edges with 6 Ag and 6 Sn, and corners with 6 Sn. Through its 6 Se, each Sn shares edges with 4 Ag, 2 Y and 6 Sn, and corners with 4 Ag and 2 Y.", "No lower state came from starting with parallel spins.", "Its Fermi level lies about 0.7 eV below a gap of about 0.4 eV, with 1 hole between them for every 12 atoms."], "on_the_method": {"known_error": "On compounds with a large volume per atom in our tests, it missed measured formation enthalpies by 0.06 eV per atom and volumes by 1.7% on average. Its competing phases and elements may have used any of our builds. Put on one zero, their energies agreed within 0.13 meV per atom in nine of ten, but about one magnetic run in fifty ended in another state."}}, "run_times": {"relaxation_and_ground_state": ["The learned potential PET-MAD, first guess at the structure, which DFT may not use (12 atoms): 13 s on 4 vCPUs (AMD EPYC).", "r²SCAN+rVV10 single point (12 atoms, 36 k-points, spin-polarised): 20 s on 4 vCPUs (Intel Xeon).", "r²SCAN+rVV10 single point, 4 runs (12 atoms): from 6 s to 13 s (both of those: 5×5×5 k-mesh, spin-polarised, light settings) on 16 vCPUs (AMD EPYC), summing to 33 s.", "r²SCAN+rVV10 relaxation (12 atoms, 135 k-points, 5 steps): 14 s on 16 vCPUs (AMD EPYC).", "r²SCAN+rVV10 single point with band energies (12 atoms, 180 k-points, bands at 222 k-points): 20 s on 16 vCPUs (AMD EPYC).", "r²SCAN+rVV10 single point with density of states (12 atoms, 4×4×4 k-mesh, 8×8×8 k-mesh for the density of states): 10 s on 16 vCPUs (AMD EPYC).", "r²SCAN+rVV10+SOC single point with density of states (12 atoms, 4×4×4 k-mesh, 8×8×8 k-mesh for the density of states): 45 s on 16 vCPUs (AMD EPYC).", "Together these used 35 vCPU-minutes."]}}